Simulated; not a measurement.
{"material": "amorphous Si₈₁Sr₁₉ oxynitride with 57% N", "family": "silicate glasses and oxynitrides", "design": {"base": "Si", "second": "Sr", "second_percent": 19, "third": null, "third_percent": 0, "fourth": null, "fourth_percent": 0, "nitrogen": 57}, "nominal_atomic_percent": {"N": 33.33, "O": 25.15, "Si": 33.63, "Sr": 7.89}, "method": "One cell of this glass, which learned potentials quenched from the melt and DFT then relaxed. One cell's values scatter about the glass's. Springs kept the hot anions from pairing. So fast a quench leaves more disorder than a real glass has, and the composition may really crystallise or unmix. VASP then calculated the cells in r²SCAN+rVV10 at one k-point, without spin. A cell counts as relaxed if no force is over 0.15 eV/Å. A learned potential proposes how the ions follow a strain or a field, and directions in which it slides are pinned. That can leave one cell's modulus a fifth too high. The moduli are Voigt's averages, an upper bound. Neighbours are counted within 1.32 times the cation's usual distance to its three nearest anions, and their means are over the cations. The mean bond length averages each kind of bond's median. The formation energy is from the elements' crystals and molecules, whose runs had their own cutoff and k-meshes, with no correction. The electrons' responses are plain r²SCAN's. The spectrum is of independent electrons on a finer mesh, with the empty bands raised by HSE06's shift. Tauc's line is fitted where α is 30,000 to 200,000 per cm, and no gap is given where it ends well below the cells' lowest transitions. The index is at 633 nm, from ε∞ in a finite field, with that spectrum's dispersion.", "check_against_measurements": {"summary": "Against measurements on dense films and bulk glasses of oxides and oxynitrides, this method's mean error, and its root-mean-square error in a change, were: density 1% low and 5% (45 cases); Young's modulus 18% low and 21% (29 cases); index 1% high and 3% (34 cases); dielectric constant κ 3% low and 37% (76 cases); Tauc gap 13% low and 23% (31 cases, and 1 with no value). Over amorphous materials of all sorts, they were 1% high and 2% for 50 bond lengths, and 1% high and 13% for 53 coordination numbers. No formation energy or thermal conductivity was compared.", "properties": {"density": {"bar": "met", "least_change_taken_as_resolved": "12%"}, "Young's modulus": {"bar": "missed, with an error in a change of 21% (23% among films), against a bar of 11% and 64% for predicting no change", "least_change_taken_as_resolved": "26%"}, "refractive index": {"bar": "missed, with an error in a change of 4.1% among films, against a bar of 3.5% and 19% for predicting no change", "least_change_taken_as_resolved": "7%"}, "dielectric constant κ": {"bar": "missed, with an error in a change of 37% (45% among films), against a bar of 15% and 90% for predicting no change", "least_change_taken_as_resolved": "45%"}, "Tauc gap": {"bar": "missed, with an error in a change of 23%, against a bar of 9% and 39% for predicting no change", "least_change_taken_as_resolved": "26%"}, "mean bond length": {"bar": "missed, with an error in a change of 2.7% among films, against a bar of 2% and 22% for predicting no change", "least_change_taken_as_resolved": "4%"}, "mean coordination number": {"bar": "missed, with an error in a change of 13% (15% among films), against a bar of 10% and 69% for predicting no change", "least_change_taken_as_resolved": "17%"}}}, "atoms_in_the_cell": {"N": 32, "O": 26, "Si": 33, "Sr": 8}, "density_g_per_cm3": 3.122, "youngs_modulus_gpa": 117.473, "mean_coordination": 4.512, "mean_bond_length_angstrom": 1.982, "formation_energy_ev_per_atom": -1.96, "bulk_modulus_gpa": 65.693, "shear_modulus_gpa": 48.867, "failures": [], "structure_from_the_learned_potential": {"cubic_cell_side_angstrom": 11.011, "positions_angstrom": {"N": [[10.284, 2.389, 10.711], [4.879, 7.343, 4.015], [8.166, 1.07, 0.8], [10.328, 6.873, 8.67], [5.769, 7.769, 9.399], [10.868, 0.124, 7.408], [10.278, 0.611, 2.054], [5.023, 4.672, 3.206], [2.822, 6.407, 4.633], [0.932, 9.116, 9.21], [8.095, 6.465, 10.196], [1.853, 3.513, 10.722], [5.638, 9.948, 4.487], [10.422, 7.693, 0.324], [2.47, 4.846, 6.924], [7.939, 3.98, 0.568], [3.26, 6.441, 1.778], [4.009, 1.961, 10.065], [6.125, 0.983, 8.227], [2.679, 8.955, 3.056], [6.037, 6.243, 0.995], [9.626, 4.963, 6.599], [10.195, 10.599, 10.29], [0.726, 7.072, 6.632], [2.184, 6.732, 9.136], [4.28, 2.35, 7.094], [8.698, 3.73, 8.862], [0.727, 2.817, 3.216], [8.087, 10.779, 3.58], [6.545, 1.483, 5.316], [7.485, 8.848, 0.32], [1.4, 0.967, 9.66]], "O": [[3.856, 4.563, 9.136], [0.986, 2.375, 6.001], [5.332, 8.839, 1.845], [8.191, 2.5, 2.846], [9.541, 2.275, 6.59], [3.213, 10.676, 0.589], [6.283, 4.512, 9.701], [0.974, 9.582, 1.038], [0.751, 4.855, 4.851], [2.939, 3.283, 4.849], [8.969, 7.652, 6.339], [0.245, 3.268, 8.429], [6.917, 5.847, 7.637], [4.275, 6.674, 7.485], [10.255, 5.048, 10.791], [8.089, 8.876, 8.544], [3.733, 10.86, 8.93], [5.894, 2.09, 1.5], [4.86, 4.717, 5.767], [6.799, 3.399, 7.127], [7.836, 10.135, 6.21], [7.273, 7.952, 2.92], [10.838, 0.609, 4.634], [6.301, 8.091, 6.737], [4.281, 4.194, 0.672], [1.888, 0.459, 2.752]], "Si": [[9.903, 3.642, 7.577], [8.643, 0.903, 2.578], [0.789, 2.606, 9.848], [7.183, 4.404, 8.352], [3.114, 5.698, 8.261], [7.019, 5.336, 10.926], [0.409, 10.753, 8.907], [3.219, 7.39, 3.19], [4.521, 1.335, 8.533], [5.799, 7.021, 7.919], [9.274, 3.753, 10.489], [6.017, 1.961, 6.828], [3.621, 3.729, 6.305], [10.042, 6.535, 7.0], [4.503, 5.678, 4.451], [7.367, 8.046, 9.853], [5.812, 8.644, 3.486], [0.06, 9.108, 10.752], [7.834, 8.664, 6.909], [4.625, 5.394, 1.728], [6.997, 10.892, 4.873], [6.617, 7.86, 1.358], [10.854, 1.23, 6.179], [0.908, 7.5, 8.413], [0.458, 1.18, 3.173], [1.653, 5.88, 5.774], [2.225, 10.089, 1.95], [9.848, 0.883, 0.375], [1.273, 3.314, 4.692], [3.482, 3.59, 10.407], [2.946, 0.596, 10.209], [7.398, 2.563, 1.34], [9.804, 6.568, 10.256]], "Sr": [[3.576, 7.971, 10.721], [5.955, 10.94, 0.263], [9.512, 8.901, 2.51], [3.876, 8.781, 5.88], [8.488, 0.474, 8.323], [1.086, 4.874, 1.58], [4.6, 2.125, 3.464], [7.933, 3.795, 4.962]]}}, "structure_relaxed_by_dft": {"cubic_cell_side_angstrom": 10.985, "positions_angstrom": {"N": [[10.27, 2.378, 10.667], [4.878, 7.317, 4.041], [8.153, 1.082, 0.792], [10.302, 6.869, 8.657], [5.742, 7.756, 9.359], [10.873, 0.109, 7.373], [10.26, 0.604, 2.042], [5.03, 4.652, 3.217], [2.823, 6.394, 4.642], [0.96, 9.087, 9.201], [8.072, 6.458, 10.165], [1.866, 3.506, 10.674], [5.622, 9.927, 4.493], [10.407, 7.669, 0.343], [2.442, 4.816, 6.907], [7.933, 3.98, 0.566], [3.265, 6.426, 1.789], [4.022, 1.937, 10.046], [6.108, 0.941, 8.182], [2.68, 8.941, 3.085], [6.035, 6.227, 1.01], [9.587, 4.957, 6.568], [10.189, 10.571, 10.263], [0.716, 7.05, 6.622], [2.177, 6.687, 9.132], [4.242, 2.3, 7.065], [8.671, 3.714, 8.83], [0.723, 2.822, 3.168], [8.063, 10.746, 3.558], [6.515, 1.5, 5.27], [7.463, 8.832, 0.32], [1.405, 0.97, 9.62]], "O": [[3.865, 4.524, 9.088], [0.968, 2.386, 5.962], [5.325, 8.807, 1.87], [8.169, 2.506, 2.85], [9.507, 2.249, 6.57], [3.212, 10.632, 0.595], [6.265, 4.497, 9.687], [0.97, 9.566, 1.059], [0.735, 4.863, 4.812], [2.923, 3.283, 4.819], [8.946, 7.65, 6.327], [0.24, 3.256, 8.387], [6.878, 5.822, 7.604], [4.243, 6.657, 7.447], [10.239, 5.036, 10.753], [8.059, 8.879, 8.522], [3.721, 10.809, 8.915], [5.877, 2.087, 1.5], [4.849, 4.675, 5.769], [6.764, 3.369, 7.12], [7.822, 10.142, 6.192], [7.282, 7.915, 2.939], [10.829, 0.598, 4.608], [6.284, 8.078, 6.701], [4.277, 4.184, 0.675], [1.907, 0.475, 2.74]], "Si": [[9.866, 3.629, 7.536], [8.625, 0.906, 2.567], [0.794, 2.604, 9.803], [7.157, 4.384, 8.332], [3.101, 5.665, 8.235], [7.005, 5.33, 10.903], [0.423, 10.714, 8.881], [3.224, 7.373, 3.204], [4.511, 1.299, 8.506], [5.768, 7.009, 7.879], [9.259, 3.738, 10.455], [5.989, 1.936, 6.792], [3.592, 3.697, 6.294], [10.009, 6.523, 6.99], [4.493, 5.655, 4.462], [7.336, 8.038, 9.825], [5.813, 8.611, 3.512], [0.069, 9.083, 10.737], [7.808, 8.669, 6.888], [4.628, 5.377, 1.74], [6.978, 10.882, 4.849], [6.619, 7.841, 1.373], [10.824, 1.225, 6.152], [0.914, 7.476, 8.402], [0.461, 1.182, 3.15], [1.644, 5.866, 5.757], [2.23, 10.061, 1.961], [9.83, 0.881, 0.366], [1.257, 3.321, 4.648], [3.499, 3.571, 10.376], [2.936, 0.589, 10.194], [7.381, 2.568, 1.334], [9.775, 6.559, 10.238]], "Sr": [[3.578, 7.952, 10.702], [5.932, 10.915, 0.286], [9.521, 8.896, 2.573], [3.844, 8.824, 5.901], [8.486, 0.508, 8.309], [1.108, 4.885, 1.53], [4.548, 2.087, 3.425], [7.777, 3.868, 4.918]]}}, "run_times": ["melt and quench on the learned potential PET-MAD-S 1.6 (with VASP's single points, to correct its pressure), 6 runs (99 to 104 atoms): 3,051 to 7,022 s each on 4 vCPUs (AMD EPYC, Intel Xeon).", "r²SCAN+rVV10 relaxation in VASP, 6 runs (99 to 104 atoms): 342 to 1,326 s each on 16 vCPUs (AMD EPYC, Intel Xeon).", "r²SCAN response to a field in VASP, 4 runs (101 to 104 atoms): 1,096 to 1,746 s each on 16 vCPUs (AMD EPYC).", "r²SCAN+rVV10 force constants in VASP, 4 runs (101 to 104 atoms): 495 to 1,150 s each on 16 vCPUs (AMD EPYC, Intel Xeon).", "r²SCAN+rVV10 elastic constants in VASP, 6 runs (99 to 104 atoms): 673 to 1,280 s each on 16 vCPUs (AMD EPYC, Intel Xeon).", "HSE06 levels in VASP, 4 runs (101 to 104 atoms): 154 to 221 s each on 16 vCPUs (AMD EPYC).", "r²SCAN optical spectrum in VASP, 4 runs (101 to 104 atoms): 365 to 647 s each on 16 vCPUs (AMD EPYC, Intel Xeon)."]}